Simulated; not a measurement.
{"formula": "VSbO4", "space_group": "Pnna", "property": "effective masses", "method": {"name": "r²SCAN without spin–orbit coupling or phonons, as the bare bands' conductivity masses, averaged over each edge's carriers at 300 K", "program": "The DFT code and BoltzTraP2 26.3.1"}, "notes": ["A carrier's mass is the harmonic mean over directions.", "The distance to the next band is the least at one k-point, among the states within 0.1 eV of the edge.", "Coordinates of k are in the reciprocal axes of the conventional cell.", "The remaining notes are on the crystal's structure and ground state.", "The gap in r²SCAN is typically 20 to 30% too narrow, by our tests."], "caution": "Some of these results are doubtful; see the notes after them.", "structure": {"cell": {"a": 5.531, "b": 11.317, "c": 4.79}, "sites": [["V", "4d", 0.1555, 0.25, 0.25], ["Sb", "4c", 0.25, 0, 0.7019], ["O", "8e", 0.0789, 0.0986, 0.4105], ["O", "8e", 0.1602, 0.7021, 0.4982]], "relaxed_in": "r²SCAN", "starting_structure": "a guess, made by putting other elements into another crystal's structure, and relaxing or resizing it with learned potentials"}, "values": {"electron_mass_mₑ": 3.3, "electron_masses_by_direction_mₑ": {"along b": 2.2, "along a": 4.2, "along c": 4.4}, "electron_density_of_states_mass_mₑ": 6.1, "effective_density_of_conduction_states_at_300_K_per_cm3": 3.7e+20, "conduction_bottom_at": "near k = (0.5, 0.11, 0.5)", "distance_to_the_next_conduction_band_eV": 0.0, "hole_mass_mₑ": 1.9, "hole_masses_by_direction_mₑ": {"along a": 1.1, "along b": 2.5, "along c": 3.8}, "hole_density_of_states_mass_mₑ": 3.2, "effective_density_of_valence_states_at_300_K_per_cm3": 1.4e+20, "valence_top_at": "near k = (0, 0, 0.14)", "distance_to_the_next_valence_band_eV": 0.02}, "ground_state": {"method": "r²SCAN", "program": "dft", "energy_above_hull_meV_per_atom": 22, "magnetic_order": "none"}, "notes_on_the_results": {"notes": ["HSE06 puts the valence top at Γ, so the holes' masses may differ from these.", "The remaining notes are on the crystal's structure and ground state.", "The crystal lies 22 meV per atom above another structure of this formula, one from the Materials Project in space group I4_1md."], "on_the_method": {"known_error": "We have no test on bands as narrow as its electrons', whose masses depend strongly on the functional, and whose real carriers often hop as small polarons, while in our tests the holes' masses of nine semiconductors were 13% off HSE06's."}}, "run_times": {"this_property": ["r²SCAN single point with band energies, 6 runs (24 atoms, 32 k-points): from 9 s (bands at 40 k-points) to 29 s (bands at 320 k-points) on 16 vCPUs (AMD EPYC), summing to 2.1 min.", "r²SCAN single point with band energies (24 atoms, 32 k-points, bands at 2 k-points): 13 s on 4 vCPUs (AMD EPYC).", "BoltzTraP2, band interpolation and Boltzmann transport (24 atoms, 8 bands, 669 irreducible k-points): 18 s on 4 vCPUs (AMD EPYC).", "Together these used 36 vCPU-minutes."]}}